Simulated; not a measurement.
{"formula": "C19H12O2S2", "space_group": "C2/c", "property": "orbital make-up of the electronic states", "method": {"name": "r²SCAN+rVV10, with Löwdin's projections of the states", "program": "our DFT code", "known_error": "In our tests on 61 crystals, our DFT code and VASP agreed within 0.05 eV on a centre and 1 point on a share nine times in ten, but another choice of orbitals often changes a share by 10 to 60% of itself, and typically moves a centre by 0.1 eV, or by 0.3 for an early metal's d and 0.7 for a metal's p."}, "notes": ["Our DFT code projects the states on free atoms' orbitals, made orthogonal by Löwdin's method, and our own script averages over energy, so counts and shares are approximate.", "A shell's centre is the mean energy of the middle 80% of its filled states, over all its element's atoms, and its marks are the means around their 10% and 90% points. Its count includes its share of the bonds, so a formally empty shell has one too.", "What a shell has below the lowest energy that is counted, as in the 2s bands of N, O and F, is left out, so its count can be short.", "Energies are from the valence-band top, and states are counted down to −12 eV. A shell may have gaps between its marks, so its centre is a mean and needn't be a level. Weight in a distant band can pull a mark far out, and the centre too.", "The shares of the highest filled and the lowest empty state are means over any states that are degenerate with them. Those within 0.3 eV can differ, since a flatter band nearby can outweigh that state.", "The rest of the states lies in shells that aren't named, such as most elements' outer s, or in no orbital, as between the atoms.", "The remaining notes are on the crystal's structure and ground state.", "In a crystal of molecules, the gap in r²SCAN+rVV10 was typically 35 to 45% narrower than by G₀W₀ in our tests."], "values": {"filled_shells": {"C 2p": {"electrons_per_atom": 2.8, "centre_eV": -4.99, "lower_mark_eV": -9.6, "upper_mark_eV": -1.2}, "H 1s": {"electrons_per_atom": 0.7, "centre_eV": -5.87, "lower_mark_eV": -10.0, "upper_mark_eV": -3.3}, "O 2p": {"electrons_per_atom": 4.6, "centre_eV": -2.9, "lower_mark_eV": -6.4, "upper_mark_eV": -0.4}, "S 3p": {"electrons_per_atom": 3.7, "centre_eV": -3.61, "lower_mark_eV": -7.6, "upper_mark_eV": -0.2}}, "shares_within_0.3_eV_of_the_valence_band_top_percent": {"C 2p": 48, "S 3p": 30, "O 2p": 19, "H 1s": 1, "the rest": 2}, "shares_within_0.3_eV_of_the_conduction_band_bottom_percent": {"C 2p": 71, "O 2p": 14, "S 3p": 10, "the rest": 4}, "shares_of_the_highest_filled_state_percent": {"C 2p": 48, "S 3p": 27, "O 2p": 22, "H 1s": 1, "the rest": 2}, "shares_of_the_lowest_empty_state_percent": {"C 2p": 71, "O 2p": 15, "S 3p": 9, "the rest": 4}}, "structure": {"cell": {"a": 11.782, "b": 11.333, "c": 11.109, "beta": 109.02}, "sites": [["C", "4e", 0, 0.1772, 0.25], ["C", "8f", 0.0362, 0.2497, 0.1548], ["C", "8f", 0.0454, 0.2761, 0.4601], ["C", "8f", 0.1255, 0.0604, 0.9424], ["C", "8f", 0.1305, 0.3878, 0.9812], ["C", "8f", 0.1619, 0.2843, 0.1923], ["C", "8f", 0.1717, 0.124, 0.8633], ["C", "8f", 0.1772, 0.456, 0.9031], ["C", "8f", 0.202, 0.018, 0.0589], ["C", "8f", 0.2053, 0.3496, 0.1013], ["H", "8f", 0.0301, 0.0422, 0.9138], ["H", "8f", 0.0764, 0.1219, 0.3004], ["H", "8f", 0.138, 0.2473, 0.4845], ["H", "8f", 0.1144, 0.1573, 0.7723], ["H", "8f", 0.1181, 0.4884, 0.8125], ["H", "8f", 0.1682, 0.0358, 0.6203], ["O", "8f", 0.2318, 0.2591, 0.2996], ["S", "8f", 0.0208, 0.3532, 0.5806]], "relaxed_in": "r²SCAN+rVV10", "starting_structure": "a measured one from the Crystallography Open Database"}, "ground_state": {"method": "r²SCAN+rVV10", "program": "our DFT code", "energy_above_hull_meV_per_atom": 201, "magnetic_order": "none"}, "notes_on_the_results": {"notes": ["The remaining notes are on the crystal's structure and ground state.", "Its volume ends 6% smaller than in the measured structure from which it began. The calculation leaves out thermal and zero-point expansion."]}, "run_times": {"this_property": ["Our DFT code, r²SCAN+rVV10 single point with density of states (70 atoms, 48 k-points, 294-point k-mesh for the density of states): 2.6 min on 16 vCPUs (Intel Xeon)."]}}